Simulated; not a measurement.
{"formula": "Cs2UIBr5", "space_group": "I4mm", "property": "refractive index and optical absorption", "method": {"name": "r²SCAN+U by independent particles, moved to HSE06's gap, without excitons, local fields, phonons or spin–orbit coupling", "program": "dft", "known_error": "We have no test on magnets, and in our tests on 54 other crystals with direct gaps over 1.2 eV, it missed the refractive index measured below the gap by 3% on average."}, "notes": ["Spin–orbit coupling, which is left out, splits a partly filled f shell, and may change the gap and this spectrum markedly.", "The onsets share the error of HSE06's gap. We have no test on such magnets, and in our tests on four magnetic dioxides of actinides HSE06 missed the measured gap by 0.3 eV on average.", "Coordinates of k are in the reciprocal axes of the conventional cell.", "The remaining notes are on the crystal's structure and ground state.", "The ground state's moments on uranium are the spins alone, without the orbital moments that spin–orbit coupling brings. The real moments on uranium, and their order, may be quite different, or they may vanish.", "In our tests on UO₂, CeO₂ and CeF₃, the gap in r²SCAN+U was about 1 to 3 eV too narrow (against the measured gaps in Chen and Kaltsoyannis, J. Phys. Chem. C 126, 11426, 2022; Lukens et al., Chemical Science, 2023; and Itoh et al., Journal of Luminescence, 2009).", "With spin–orbit coupling a gap in r²SCAN+U is usually too narrow, so it needn't be nearer the real one than the gap without.", "r²SCAN+U can choose the wrong magnetic order, or give one to a crystal that really has none."], "caution": "Some of these results are doubtful; see the notes after them.", "structure": {"cell": {"a": 8.027, "c": 11.514}, "sites": [["Cs", "4b", 0, 0.5, 0], ["U", "2a", 0, 0, 0.2485], ["I", "2a", 0, 0, 0.5126], ["Br", "2a", 0, 0, 0.0059], ["Br", "8c", 0.2448, 0.2448, 0.2527]], "relaxed_in": "r²SCAN+U (U = 1 eV on uranium)", "starting_structure": "a calculated one from the Alexandria database"}, "values": {"refractive_index_at_long_wavelengths": 1.79, "electronic_permittivity": 3.19, "refractive_index_at_589_nm": 1.83, "refractive_index_at_589_nm_by_polarisation": {"across c": 1.82, "along c": 1.85}, "birefringence_at_long_wavelengths": 0.017, "birefringence_at_589_nm": 0.023, "abbe_number": 24, "onset_of_direct_absorption_at_1_per_μm_eV": 3.14, "onset_above_band_gap_eV": 0.21, "onset_of_direct_absorption_at_10_per_μm_eV": 4.96, "direct_absorption_at_589_nm_per_μm": 0, "efficiency_of_an_ideal_solar_cell_0.5_μm_thick_by_direct_absorption_percent": 1.6}, "ground_state": {"method": "r²SCAN+U", "program": "dft", "energy_above_hull_meV_per_atom": 4, "magnetic_order": "ferromagnetic", "kind_of_order_is_decided_in_this_method": false}, "notes_on_the_results": {"notes": ["Every transition is moved up by 1.35 eV, which makes the least direct gap 3.06 eV, as in HSE06. The band gap in HSE06 is 2.93 eV, and without phonons nothing is absorbed between the two.", "The transition across r²SCAN+U's least direct gap, at the zone-boundary point k = (0.5, 0, 0.5), is forbidden or nearly so: its Kane energy 2|p|²/m is under 0.01 eV. The first transition at that point whose mean Kane energy is 1 eV or more lies 2.47 eV higher.", "The polarisations' onsets lie close together: their spread, from where one reaches 1 per μm to where all do, is 0.08 eV.", "Up to 10 eV, the mean ε₂, smoothed by 0.1 eV, has peaks of 1.7 at 5.4 eV, 3.2 at 7.3 eV and 4.2 at 9.1 eV.", "Sunlight (AM1.5G) offers 2.3 mA/cm² above the band gap of 2.93 eV, of which a film 500 nm thick on a mirror, with no reflection at its front, absorbs 0.7 by direct transitions. With only the radiative loss of a perfect absorber with that gap, a film's efficiency would be 1.6%.", "In a magnet one shift for all transitions is crude, and those within an ion's own shell, which colour many such crystals, are missing. Its magnetic order, with its orbitals, has less symmetry than the given structure, and so adds to any difference between polarisations. Domains, or warmth, would average that part out. With uranium, spin–orbit coupling could lower the edge by anything from almost nothing to about 1.2 eV, and no value from this spectrum is corrected for that. If p, d or f levels of uranium and I form a band edge, spin–orbit coupling mixes them, which can brighten a weak or forbidden transition, though not one that parity forbids. r²SCAN+U misplaces the f levels of uranium, so the transitions from or to them are unreliable.", "The order of its spins splits polarisations that the given structure makes alike, so the spread of the onsets is unsure, and the birefringence may owe something to that order.", "The remaining notes are on the crystal's structure and ground state.", "The magnetic order is undecided, since the lowest states are too close to rank with confidence. The spins lie 8.0 Å or more apart and hardly couple, so they would be paramagnetic at all but the lowest temperatures.", "The gap depends on the order: in r²SCAN+U and on the same k-points, another state, with opposed spins and no net moment, has a gap that is 0.06 eV wider.", "An order of the f orbitals strains the crystal by up to 0.4% and shifts atoms by up to 0.04 Å, which is averaged out in the structure that is given."]}, "run_times": {"this_property": ["HSE06 single point with band energies, 2 runs (9 atoms, 3×3×3 k-mesh, bands at 8 k-points, spin-polarised): 11 to 13 min each on 16 vCPUs (Intel Xeon).", "PBEsol+U single point, 2 runs (9 atoms, 8 k-points, spin-polarised): 15 s to 2.1 min each on 4 vCPUs (Intel Xeon).", "PBEsol+U search for the lowest filling of the orbitals (9 atoms, 8 k-points, spin-polarised, light settings): 3.3 min on 4 vCPUs (Intel Xeon).", "r²SCAN+U single point with independent-particle optics, 2 runs (9 atoms, 120 k-points, spin-polarised): 1.8 min (1 k-point for the optics, 33 empty bands) and 7.3 min (74 empty bands, k·p interpolation between the k-points) on 16 vCPUs (Intel Xeon).", "Together these used 9.0 vCPU-hours."]}}